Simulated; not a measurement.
{"formula": "Na3Sr2SbO6", "space_group": "C2/m", "property": "band gap under pressure", "method": {"name": "r²SCAN, from cells of slightly less and more volume with the shape and atoms relaxed, at 0 K", "program": "dft", "known_error": "In our tests of r²SCAN on nine mostly stiff crystals without moments, the gap's dE/d ln V was on average 1.0 eV from the measured one and its dE/dP 7 meV per GPa, though a soft crystal's error per GPa can be many times that."}, "notes": ["The slopes leave out spin–orbit coupling, which can change them.", "The remaining notes are on the crystal's structure and ground state.", "The gap in r²SCAN is typically 20 to 30% too narrow, by our tests."], "structure": {"cell": {"a": 5.994, "b": 10.556, "c": 5.835, "beta": 109.57}, "sites": [["Na", "2a", 0, 0, 0], ["Na", "4g", 0, 0.3565, 0], ["Sr", "4h", 0, 0.1686, 0.5], ["Sb", "2d", 0, 0.5, 0.5], ["O", "4i", 0.2857, 0, 0.7045], ["O", "8j", 0.2063, 0.3633, 0.7168]], "relaxed_in": "r²SCAN", "starting_structure": "a calculated one, made by putting other elements into a structure from the Materials Project or the Crystallography Open Database and relaxing it with the learned potential PET-OMat"}, "values": {"gap_slope_with_pressure_meV_per_GPa": 69.5, "gap_slope_with_log_volume_eV": -4.39, "least_direct_gap_slope_with_log_volume_eV": -4.61, "hydrostatic_bulk_modulus_GPa": 63.2}, "ground_state": {"method": "r²SCAN", "program": "dft", "energy_above_hull_meV_per_atom": 15, "band_gap_eV": 3.01, "band_gap_with_spin_orbit_eV": 3.01, "magnetic_order": "none"}, "notes_on_the_results": {"notes": ["With 2% less and more volume (steps of 0.02 in ln V), and the shape and atoms relaxed, the pressure changes by +1.31 and −1.21 GPa, which is a bulk modulus of 63.2 GPa. Each 1% of volume changes a by 0.17%, b by 0.33% and c by 0.38%, and the angles too.", "The r²SCAN gap changes by +88 meV when squeezed and by −87 meV when stretched, so dE/d ln V is −4.39 eV and dE/dP is 69.5 meV per GPa.", "The least direct gap changes by +93 meV when squeezed and by −91 meV when stretched, so its dE/d ln V is −4.61 eV and its dE/dP is 72.9 meV per GPa."]}, "run_times": {"this_property": ["r²SCAN relaxation in a fixed cell, 7 runs (12 atoms, 240 k-points): from 12 s to 29 s (both of those: 4 steps) on 16 vCPUs (Intel Xeon), summing to 2.2 min.", "r²SCAN single point with band energies, 3 runs (12 atoms, 60 k-points, bands at 76 k-points): 17 to 31 s each on 4 vCPUs (Intel Xeon), summing to 70 s.", "Together these used 40 vCPU-minutes."]}}